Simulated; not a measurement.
{"formula": "GaS", "space_group": "P6_3/mmc", "property": "the electronic and static permittivities, Born charges and optical vibrations at Γ", "method": {"name": "the dielectric response, starting from the crystal as relaxed in LDA", "program": "our DFT code", "run_in": "LDA", "as_run": ["Our DFT code calculated the response to a field and the vibrations at Γ by perturbation theory in LDA, for the relaxed crystal. The k-mesh may be coarse for the vibrations. It wasn't refined further, since a small error in their forces would change the static permittivity by under 4%."], "by_quantity": ["birefringence: LDA, of the electrons alone, at long wavelengths; in size", "refractive index: LDA, of the electrons alone, at long wavelengths"], "in_general": "Perturbation theory gives the electronic permittivity and, except in most magnets, the Born charges. Where it can't take the ground state's functional, another stands in. Harmonic vibrations give the ions' part. Against measurements, r²SCAN's electronic permittivity was typically 5% off (HSE06's 2%), at worst 31% high or 66% low, and the top frequency 3%. Across 120 crystals, r²SCAN's static permittivity was typically 4% off below 20, and 21% above. Our DFT code gives the electrons' response and force constants. A repeat uses VASP. Our own scripts take slopes where runs give only forces or Berry phases, impose symmetry and sum rules, find the modes, and apply Gonze and Lee's formulas."}, "notes": ["Our DFT code calculated the response to a field and the vibrations at Γ by perturbation theory in LDA, for the relaxed crystal. The k-mesh may be coarse for the vibrations. It wasn't refined further, since a small error in their forces would change the static permittivity by under 4%."], "values": {"electronic_permittivity": 6.78, "static_permittivity": 8.9, "refractive_index": 2.604, "birefringence": 0.286, "lowest_optical_vibration_at_Γ_in_cm⁻¹": 23, "highest_vibration_at_Γ_without_the_longitudinal_shift_in_cm⁻¹": 365, "highest_vibration_at_Γ_with_the_longitudinal_shift_in_cm⁻¹": 365}, "structure": {"cell": {"a": 3.536, "c": 15.238}, "sites": [["Ga", "4f", "1/3", "2/3", 0.1709], ["S", "4f", "1/3", "2/3", 0.6002]], "relaxed_in": "LDA", "starting_structure": "a measured one from the Crystallography Open Database"}, "notes_on_the_results": {"notes": ["Electronic permittivity ε∞, with the ions held: 7.27 in the plane of a and b and 5.81 along c, with a mean of 6.78. Well below the gap and above the vibrations, the mean gives a refractive index of 2.604, and the birefringence is 0.286, with the lower index for a field along c.", "Born charges in e, as means over directions: Ga +1.79 (principal values +0.98, +2.19 and +2.19), S −1.79 (principal values −2.19, −2.19 and −0.98).", "Static permittivity, with the ions free and the cell held: 10.2 in the plane of a and b and 6.31 along c, with a mean of 8.89. Of the 2.11 that the ions add to the mean, 1.95 comes from the vibration at 299 cm⁻¹ (kinetic energy 69% S and 31% Ga). The polar vibrations' mean frequency, weighted by what each adds and taken over inverse squares, is 301 cm⁻¹.", "Optical vibrations at Γ, without the longitudinal shift, in cm⁻¹: 23 (×2), 43, 70 (×2), 72 (×2), 182, 188, 294 (×2), 295 (×2), 299* (×2), 300 (×2), 323*, 339, 364, 365. Those marked * are infrared-active. The lowest one's kinetic energy is 69% Ga and 31% S, and the highest one's 53% Ga and 47% S. With the field that a long polar wave brings, the polar vibrations reach 354 cm⁻¹ at most, so the highest frequency is still the 365 of one that isn't polar."]}, "run_times": {"this_calculation": ["Our DFT code, LDA DFPT Γ-point phonons, permittivity and Born charges with their ground state (8 atoms, 128 k-points, 784-point k-mesh for the field's response in a reduced basis): 2.0 min on 4 vCPUs (Intel Xeon)."]}}